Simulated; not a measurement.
{"formula": "CaMnGe2", "space_group": "P2_1/m", "property": "altermagnetism and spin splitting", "method": {"name": "r²SCAN", "program": "dft", "known_error": "Its classing of a given order agreed with a second analysis for all 137 antiferromagnets in our tests, so it is as sure as the calculated order and structure."}, "notes": ["The remaining notes are on the crystal's structure and ground state.", "r²SCAN can give a metal moments that are too large, or that the real one lacks, and can choose the wrong order."], "structure": {"cell": {"a": 4.744, "b": 3.957, "c": 8.761, "beta": 98.91}, "sites": [["Ca", "2e", 0.0599, 0.25, 0.1899], ["Mn", "2e", 0.3824, 0.25, 0.6206], ["Ge", "2e", 0.4624, 0.25, 0.9119], ["Ge", "2e", 0.8488, 0.25, 0.5389]], "relaxed_in": "r²SCAN", "starting_structure": "a calculated one from the Alexandria database"}, "values": {"is_altermagnet": false, "largest_spin_moment_within_a_sphere_μB": 3.46}, "ground_state": {"method": "r²SCAN", "program": "dft", "energy_above_hull_meV_per_atom": 98, "magnetic_order": "antiferromagnetic"}, "notes_on_the_results": {"notes": ["In the calculated order, spins are parallel out to 3.96 Å, and opposed in all of the Mn–Mn pairs at 4.38 Å and in all at 4.74 Å. The real crystal's pattern can be another.", "It isn't an altermagnet, since a translation takes one spin's atoms to the other's, which makes the two spins' bands the same at every k-point. None of the orders that were searched is one."]}}